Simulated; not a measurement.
{"formula": "V3Fe5", "space_group": "Im-3m", "property": "relaxed structure and formation energy", "method": {"name": "r²SCAN", "program": "dft", "known_error": "On magnetic metals in our tests, it missed measured formation enthalpies by 0.08 eV per atom and volumes by 2% on average. Its competing phases and elements may have used any of our builds. Put on one zero, their energies agreed within 0.13 meV per atom in nine of ten, but about one magnetic run in fifty ended in another state."}, "notes": ["A learned potential took the relaxation's first steps, and DFT finished it. No distortion of lower symmetry was looked for, except any that an order of spins or orbitals brings, so the crystal may be unstable against one.", "The hull is built from a list of measured and predicted phases of these elements, in the same method. Most of those were relaxed by a learned potential and then loosely by DFT, which in a few left the potential's cell as it was.", "In our tests the cohesive energies of 22 transition metals missed by 0.4 eV per atom on average, and a compound carries its elements' errors in proportion.", "The states at the Fermi level are averaged over about 0.1 eV.", "A label such as Fe1 counts that element's sites, in the structure's order.", "The formation energy is relative to bcc V and ferromagnetic bcc Fe.", "r²SCAN puts the magnetic metals Cr, Fe and Co too low in energy beside many of their compounds, so one that has been made can seem unstable, most of all where that element is among its competing phases. In our tests, the formation energies of CoSb, Co₂P, Zr₂Co, HfCo₂, FeGe, FeSi and Cr₃Si lay about 0.1 to 0.2 eV per atom above measured ones, but those of Pt's alloys with Cr or Fe (CrPt₃, FePt, FePt₃ and Fe₃Pt) lay about as far below.", "r²SCAN can give a metal moments that are too large, or that the real one lacks, and can choose the wrong order."], "values": {"formation_energy_eV_per_atom": -0.061, "energy_above_hull_meV_per_atom": 61, "cohesive_energy_eV_per_atom": 4.73, "band_gap_eV": 0.0, "states_at_fermi_level_per_eV_per_atom": 0.67, "unenhanced_sommerfeld_coefficient_mJ_per_K2_per_mol_of_atoms": 1.58, "density_g_per_cm3": 7.36, "volume_Å3_per_atom": 12.19, "magnetic_order": "ferrimagnetic", "kind_of_order_is_decided_in_this_method": true, "net_moment_μB_per_formula_unit": 6.59, "dimensions_of_bonding": 3, "is_polar": false, "nearest_neighbours_Å": {"Fe–Fe": 2.51, "V–Fe": 2.51}, "neighbours": {"V": "10 Fe (8 at 2.51 and 2 at 2.90 Å) and 4 V at 2.90 Å", "Fe1": "8 Fe at 2.51 Å and 6 V at 2.90 Å", "Fe2": "6 V at 2.51 Å and 8 Fe (2 at 2.51 and 6 at 2.90 Å)"}, "lowest_mixture_of_other_formulas": [{"formula": "VFe2", "space_group": "I4/mmm", "share_of_atoms": 0.9, "formation_energy_eV_per_atom": -0.127, "structure_is_by_analogy": true}, {"formula": "V3Fe", "space_group": "P4/mmm", "share_of_atoms": 0.1, "formation_energy_eV_per_atom": -0.085, "structure_is_by_analogy": true}], "energy_above_that_mixture_meV_per_atom": 61}, "structure": {"cell": {"a": 5.799}, "sites": [["V", "6b", 0, 0.5, 0.5], ["Fe", "2a", 0, 0, 0], ["Fe", "8c", 0.25, 0.25, 0.25]], "relaxed_in": "r²SCAN", "before_relaxation": {"source": "a calculated one from the Alexandria database", "space_group": "Im-3m", "cell": {"a": 5.727}, "sites": [["V", "6b", 0, 0.5, 0.5], ["Fe", "2a", 0, 0, 0], ["Fe", "8c", 0.25, 0.25, 0.25]]}}, "notes_on_the_results": {"notes": ["Another structure of this formula, one from Alexandria in space group Cmmm, lies 14 meV per atom below the crystal. That structure has a formation energy of −0.075 eV per atom and 12.3 Å³ per atom, and is listed with 8 atoms in its primitive cell. On its own mesh of k-points, that structure's gap is zero in r²SCAN."]}, "run_times": {"relaxation_and_ground_state": ["The learned potential PET-OMat, first guess at the structure, which DFT may not use (8 atoms): 9 s on 4 vCPUs (AMD EPYC).", "r²SCAN single point, 3 runs (8 atoms, spin-polarised): from 14 s (5×5×5 k-mesh) to 25 s (8×8×8 k-mesh, light settings) on 4 vCPUs (AMD EPYC), summing to 62 s.", "r²SCAN relaxation, 4 runs (8 atoms, spin-polarised): from 11 s (8×8×8 k-mesh, 8 steps) to 42 s (864 k-points, 5 steps) on 16 vCPUs, summing to 2.0 min.", "r²SCAN single point, 24 runs: from 7 s (8 atoms, 8×8×8 k-mesh, light settings) to 40 s (16 atoms, 256 k-points, spin-polarised, light settings) on 4 vCPUs, summing to 7.7 min.", "r²SCAN single point, 6 runs (8 atoms, 8×8×8 k-mesh, spin-polarised, light settings): 10 to 19 s each on 16 vCPUs (AMD EPYC), summing to 88 s.", "r²SCAN single point with band energies (8 atoms, 10×10×10 k-mesh, bands at 96 k-points, spin-polarised): 10 s on 16 vCPUs (AMD EPYC).", "Together these used 93 vCPU-minutes."]}}